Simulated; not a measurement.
{"formula": "Si", "space_group": "P2_1/m", "property": "electronic permittivity and Born charges", "method": {"name": "HSE06 perturbation theory, with the ions held, on the structure from r²SCAN", "program": "dft", "known_error": "In our tests of HSE06 on 19 crystals without moments, the electronic permittivity was typically 2% from the measured one, and at worst 35% too low."}, "notes": ["The indices and the reflectance, at normal incidence, hold well below the gap and above the vibrations, and the polarisability is by Clausius and Mossotti's relation. A single permittivity is a mean over directions, and the single index and the reflectance follow from the mean electronic permittivity. The principal indices are listed lowest first, and the birefringence is their spread.", "Tensors have x along a and y in the plane of a and b, and a Born tensor is that of the atom at its site's listed position, with a row for each direction of the field. An element's sites are numbered in the structure's order.", "The structure's stability wasn't tested in HSE06."], "caution": "Some of these results are doubtful; see the notes after them.", "values": {"electronic_permittivity": 11.3, "refractive_index": 3.36, "principal_refractive_indices": [3.293, 3.335, 3.444], "birefringence": 0.151, "reflectance_below_the_gap": 0.293, "electronic_polarisability_Å3_per_formula_unit": 3.82, "electronic_permittivity_tensor": [[10.9, 0, -0.1], [0, 11.1, 0], [-0.1, 0, 11.8]], "born_charges_e": [{"site": "Si1", "mean": -0.09, "tensor": [[-0.46, 0, 0.03], [0, 0.07, 0], [0.02, 0, 0.11]]}, {"site": "Si2", "mean": 0.0, "tensor": [[-0.01, 0, 0.07], [0, -0.01, 0], [0.01, 0, 0.03]]}, {"site": "Si3", "mean": 0.04, "tensor": [[0.09, 0, -0.09], [0, 0.04, 0], [-0.03, 0, 0]]}, {"site": "Si4", "mean": 0.16, "tensor": [[0.57, 0, -0.03], [0, 0.02, 0], [-0.11, 0, -0.11]]}, {"site": "Si5", "mean": -0.07, "tensor": [[-0.25, 0, 0.04], [0, -0.03, 0], [0.04, 0, 0.08]]}, {"site": "Si6", "mean": 0.0, "tensor": [[-0.09, 0, 0.29], [0, 0.04, 0], [0.39, 0, 0.04]]}, {"site": "Si7", "mean": 0.04, "tensor": [[0.28, 0, -0.22], [0, -0.1, 0], [-0.27, 0, -0.08]]}, {"site": "Si8", "mean": -0.13, "tensor": [[-0.35, 0, -0.07], [0, -0.05, 0], [-0.08, 0, 0.02]]}, {"site": "Si9", "mean": 0.05, "tensor": [[0.22, 0, -0.03], [0, 0.02, 0], [0.03, 0, -0.08]]}]}, "measured": ["Measured on Si (Fd-3m): electronic permittivity 11.9 (300 K).", "Measured on Si (diamond, Fd-3m): electronic permittivity 12.", "Measured on Si (Fd-3m): refractive index 3.5 (typical value).", "Measured on Si (Fd-3m): refractive index 3.44 (infrared)."], "structure": {"cell": {"a": 6.631, "b": 3.844, "c": 14.768, "beta": 98.49}, "sites": [["Si", "2e", 0.011, 0.25, 0.2871], ["Si", "2e", 0.2303, 0.25, 0.9219], ["Si", "2e", 0.2835, 0.25, 0.0832], ["Si", "2e", 0.4811, 0.25, 0.6951], ["Si", "2e", 0.5367, 0.25, 0.8586], ["Si", "2e", 0.7081, 0.25, 0.3538], ["Si", "2e", 0.8102, 0.25, 0.6527], ["Si", "2e", 0.8944, 0.25, 0.5021], ["Si", "2e", 0.9581, 0.25, 0.1277]], "relaxed_in": "r²SCAN", "starting_structure": "a calculated one from the Open Quantum Materials Database"}, "ground_state": {"method": "r²SCAN", "program": "dft", "energy_above_hull_meV_per_atom": 37, "magnetic_order": "none"}, "notes_on_the_results": {"notes": ["Where the gap without exact exchange is narrow or closed, as it is here, HSE06's electronic permittivity can be far off.", "The remaining notes are on the crystal's structure and ground state.", "Another structure of this formula, a measured one (COD 4104917) in space group Fd-3m, lies 37 meV per atom below the crystal.", "At its size, the gap in r²SCAN is typically 20 to 40% too narrow, by our tests, and can be under half the real one."]}, "run_times": {"this_property": ["HSE06 single point (18 atoms, 24 k-points): 28 s on 16 vCPUs (Intel Xeon).", "HSE06 DFPT permittivity and Born charges with their ground state (18 atoms, 24 k-points, 384-point k-mesh for the field's response in a reduced basis, 640-point k-mesh for the sum of the electric susceptibility, 6-point k-mesh for the exact exchange in that response): 61 min on 32 vCPUs (Intel Xeon).", "Together these used 33 vCPU-hours."]}}